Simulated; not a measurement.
{"formula": "Cs2AgBiCl6", "space_group": "Fm-3m", "property": "relaxed structure and ground state", "method": {"name": "revPBE", "program": "dft", "in_general": "The crystal is relaxed with density functional theory in a plane-wave PAW code, using revPBE, a GGA functional, with spin. DFT starts from a learned potential's guess (PET-MAD or PET-OMat) where that lies near the starting structure, and from the starting structure too where the guess goes far. A few collinear magnetic orders are tried wherever a moment survives, and the relaxation keeps the starting symmetry unless such an order lowers it. All this is at 0 K, for perfectly ordered crystals, without zero-point energy, spin–orbit coupling, a Hubbard U or long-range dispersion forces.", "caveats": ["Spin–orbit coupling, which is left out, may narrow this gap. In our tests on 266 insulators with bismuth, pooled over methods from PBE and r²SCAN to hybrids and G₀W₀, it took 0.45 eV off the gap in the median, and up to 1.7."]}, "structure": {"cell": {"a": 11.199}, "sites": [["Cs", "8c", 0.25, 0.25, 0.25], ["Ag", "4a", 0, 0, 0], ["Bi", "4b", 0.5, 0.5, 0.5], ["Cl", "24e", 0.2537, 0, 0]], "relaxed_in": "revPBE", "starting_structure": "a measured one from the Crystallography Open Database", "before_relaxation": {"space_group": "Fm-3m", "cell": {"a": 10.793}, "sites": [["Cs", "8c", 0.25, 0.25, 0.25], ["Ag", "4a", 0, 0, 0], ["Bi", "4b", 0.5, 0.5, 0.5], ["Cl", "24e", 0.2522, 0, 0]]}}, "values": {"volume_Å3_per_atom": 35.11, "density_g_per_cm3": 3.76, "formation_energy_eV_per_atom": -1.321, "band_gap_eV": 2.04, "least_direct_gap_eV": 2.85, "magnetic_order": "none"}, "measured": ["Measured at an unlisted temperature: a = 10.793 Å (Gao et al., RSC Advances, 2024; COD 7249637). The relaxed volume is 11.7% larger. In the measured cell, the relaxed fractional coordinates put every atom within 0.02 Å of its measured place."], "notes_on_the_results": {"notes": ["Relaxed Cs₂AgBiCl₆: space group Fm-3m, 10 atoms in the primitive cell, 35.11 Å³ per atom, 3.76 g/cm³", "Neighbours: Cs has 12 Cl at 3.96 Å [CsCl₁₂ cuboctahedron]. Ag has 6 Cl at 2.84 Å [AgCl₆ octahedron]. Bi has 6 Cl at 2.76 Å [BiCl₆ octahedron]. Cl has 1 Bi at 2.76 Å, 1 Ag at 2.84 Å (Bi–Cl–Ag 180°) and 4 Cs at 3.96 Å.", "Formation energy: −1.321 eV per atom, from bcc Cs (space group Im-3m), fcc Ag (space group Fm-3m), rhombohedral Bi (space group R-3m) and Cl₂ molecules.", "Magnetism: no moments survive from a start with parallel spins.", "Band gap (revPBE): 2.04 eV, indirect, from X to L. The least direct gap is 2.85 eV, at a point near k = (0.73, 0.52, 0.25). Spin–orbit coupling, which is left out, may narrow this gap. In our tests on 266 insulators with bismuth, pooled over methods from PBE and r²SCAN to hybrids and G₀W₀, it took 0.45 eV off the gap in the median, and up to 1.7. Here k is in the reciprocal axes of the conventional cell."]}, "run_times": {"this_calculation": ["revPBE single point (10 atoms, 3×3×3 k-mesh, spin-polarised): 4 s on 4 vCPUs (AMD EPYC).", "revPBE relaxation, 3 runs (10 atoms): from 4 s (3×3×3 k-mesh, 3 steps) to 10 s (3×3×3 k-mesh, 5 steps) on 4 vCPUs, summing to 20 s.", "revPBE single point with band energies, 4 runs (10 atoms, 3×3×3 k-mesh): from 3 s (bands at 15 k-points) to 8 s (bands at 22 k-points) on 4 vCPUs, summing to 22 s.", "Together these used 3.1 vCPU-minutes."]}}